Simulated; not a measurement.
{"formula": "Gd3Ga5O12", "space_group": "Ia-3d", "property": "the band gap in LAK, TASK, mTASK or HLE17, semilocal stand-ins for a hybrid", "method": {"name": "a meta-GGA made for gaps, starting from the crystal as relaxed in r²SCAN", "program": "VASP 6.6.1", "settings": {"functional": "mTASK"}, "in_general": "Each meta-GGA is self-consistent on the ground state's structure and magnetic order, without spin–orbit coupling. In our tests against measured gaps, mean errors for s–p semiconductors and wide-gap insulators were: TASK +0.1 and −0.5 eV, mTASK +0.4 and +0.5, LAK −0.2 and −2.4, HLE17 −0.3 and −1.7, and r²SCAN −0.6 and −2.5. All were low for oxides with empty d shells, and TASK averaged −0.7 in oxides and fluorides. VASP gives the levels, and our own scripts find the band edges. Any check in GPAW calls Libxc through a wrapper of our own for LAK and HLE17, and makes some of its PAW files afresh."}, "values": {"band_gap_in_mTASK_in_eV": null, "excess_of_the_least_direct_gap_over_the_band_gap_in_mTASK_in_eV": null}, "structure": {"cell": {"a": 12.376}, "sites": [["Gd", "24c", 0.125, 0, 0.25], ["Ga", "16a", 0, 0, 0], ["Ga", "24d", 0.375, 0, 0.25], ["O", "96h", 0.0287, 0.0539, 0.6493]], "relaxed_in": "r²SCAN", "starting_structure": "a measured one from the Crystallography Open Database"}, "notes_on_the_results": {"notes": ["Band gap in mTASK, by VASP, on the structure and in the magnetic order that r²SCAN gave: not settled, since the electrons did not reach self-consistency. VASP's last run ended with a residual of 0.0622 in the density, where under 0.02 is needed."]}, "run_times": {"this_calculation": ["VASP, mTASK ground state and band-edge search, including its r²SCAN start, with its SCF unconverged (80 atoms, 3×3×3 k-mesh, spin-polarised): 6.9 h on 60 vCPUs (AMD EPYC)."]}}